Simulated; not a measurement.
{"formula": "Ag2F3", "space_group": "R-3c", "property": "magnetic ground state among collinear orders", "method": {"name": "r²SCAN", "program": "dft", "known_error": "On oxides and halides that come out as metals without a U in our tests, it told rightly whether a magnet has a net moment or is an antiferromagnet in 25 of 44, and gave moments to 32 of 38 that have no magnetic order. Its competing phases and elements may have used any of our builds. Put on one zero, their energies agreed within 0.13 meV per atom in nine of ten, but about one magnetic run in fifty ended in another state."}, "notes": ["The moments are spins alone, and a site's is that within a sphere whose radius is about 0.4 of its atom's shortest bond.", "Without a U, r²SCAN can turn an insulating oxide or halide with moments into a metal.", "r²SCAN can give a metal moments that are too large, or that the real one lacks, and can choose the wrong order."], "caution": "Some of these results are doubtful; see the notes after them.", "structure": {"cell": {"a": 5.686, "c": 16.345}, "sites": [["Ag", "12c", 0, 0, 0.1539], ["F", "18e", 0.3096, 0, 0.25]], "relaxed_in": "r²SCAN", "starting_structure": "a calculated one from the Materials Project"}, "values": {"magnetic_order": "ferromagnetic", "kind_of_order_is_decided_in_this_method": true, "net_moment_μB_per_formula_unit": 1.0, "magnetisation_T": 0.15, "site_moments_μB": {"Ag": 0.32, "F": 0.12}, "spin_polarisation_at_fermi_level_percent": -100, "whole_band_gap_of_the_insulating_spin_eV": 2.03, "list_of_orders": [{"order": "parallel spins", "energy_meV_per_magnetic_atom": 0}, {"order": "spins opposed in all of the Ag–Ag pairs at 3.14 Å, all at 3.31 Å, all at 4.01 Å and none at 4.27 Å", "energy_meV_per_magnetic_atom": 18.7}, {"order": "spins opposed in none of the Ag–Ag pairs at 3.14 Å, 1/3 at 3.31 Å, 1/3 at 4.01 Å and 1/3 at 4.27 Å", "energy_meV_per_magnetic_atom": 19.9}, {"order": "spins opposed in all of the Ag–Ag pairs at 3.14 Å, 2/3 at 3.31 Å, 1/3 at 4.01 Å and 1/3 at 4.27 Å", "energy_meV_per_magnetic_atom": 21}]}, "ground_state": {"method": "r²SCAN", "program": "dft", "energy_above_hull_meV_per_atom": 54}, "notes_on_the_results": {"notes": ["By their coarse meshes of k-points, the list's energies can be several meV off.", "The polarisation is averaged over about 0.1 eV, and is negative since it favours the minority spin.", "This is the lowest state found from ten collinear starts. The list's distances and energies, per Ag, are from rougher runs with fewer k-points, on the structure relaxed from parallel spins. With the full k-points, and relaxed only where that promised a gain, the best other state lies 18.8 meV per Ag higher. The list leaves out further states, from +24 up.", "The Ag ions lie on a symmetry axis and, by a rough count from the net moment, may have their d level partly filled, and no run started from a Jahn–Teller distortion that alternates from ion to ion. So r²SCAN could have missed a gap that needs such a distortion, or an order of the orbitals or charges.", "It is a half-metal, with its gap in the majority spin."]}}